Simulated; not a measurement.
{"formula": "LaGaO3", "space_group": "Pnma", "property": "the gap's shift by zero-point motion and by warming, and its slope", "method": {"name": "the gap with temperature, starting from the crystal as relaxed in r²SCAN", "program": "VASP 6.6.1; our DFT code; the learned potential PET-MAD; the learned potential PET-OMat", "settings": {"functional": "r2SCAN"}, "run_in": "r²SCAN", "in_general": "Second-order perturbation theory (Allen, Heine and Cardona, non-adiabatic) shifts the ground state's band edges by PBEsol's or r²SCAN's harmonic phonons, corrected for long polar waves. Thermal expansion comes from a learned potential, which relaxes the crystal itself, and its effect from the ground state's method. Anharmonicity, spin–orbit coupling and excitons are omitted. PBE's zero-point shifts mostly lie within 25% of measured ones (Miglio and others, 2020), and slopes are usually too gentle. A run that names no functional takes r²SCAN where the tool allows that for the crystal, and otherwise PBEsol. In our tests on 15 crystals, r²SCAN's zero-point shifts were 40% over measured ones at the median. PBEsol's shifts are ABINIT's or Quantum ESPRESSO 7.5's, with our own pseudopotentials. r²SCAN's are VASP's, from displaced supercells. Our scripts join the sums and work out α, the expansion, supercells' force constants and, outside ABINIT, the longest waves."}, "values": {"zero-point_shift_of_the_gap_with_r²SCAN's_phonons_in_meV": null, "shift_of_the_gap_at_300_K_from_the_static_crystal's_with_r²SCAN's_phonons_in_meV": null, "change_of_the_gap_with_temperature_near_300_K_with_r²SCAN's_phonons_in_meV/K": null, "change_of_the_gap_with_temperature_near_300_K_at_a_fixed_lattice_with_r²SCAN's_phonons_in_meV/K": null, "zero-point_shift_of_the_gap_at_a_fixed_lattice_with_r²SCAN's_phonons_in_meV": null, "shift_of_the_gap_at_300_K_at_a_fixed_lattice_with_r²SCAN's_phonons_in_meV": null, "band_gap_at_300_K_with_r²SCAN's_phonons_in_eV": null, "Fröhlich_coupling_α_of_the_more_strongly_coupled_carrier_with_r²SCAN's_phonons": null}, "structure": {"cell": {"a": 5.501, "b": 7.782, "c": 5.522}, "sites": [["La", "4c", 0.0203, 0.25, 0.4947], ["Ga", "4a", 0, 0, 0], ["O", "4c", -0.0086, 0.25, 0.9307], ["O", "8d", 0.2261, 0.5371, 0.7267]], "relaxed_in": "r²SCAN", "starting_structure": "a measured one from the Crystallography Open Database"}, "notes_on_the_results": {"notes": ["The gap with temperature, by the non-adiabatic theory of Allen, Heine and Cardona in VASP, with r²SCAN's electrons and harmonic phonons in the ground state's own cell: no result. Its electrons didn't reach self-consistency in r²SCAN."]}, "run_times": {"this_calculation": ["Our DFT code, r²SCAN single point, 8 runs (20 atoms): from 5 s (36 k-points) to 14 s (150 k-points) on 4 vCPUs (AMD EPYC), summing to 1.7 min.", "Our DFT code, r²SCAN DFPT permittivity and Born charges with their ground state (20 atoms, 36 k-points, 144-point k-mesh for the field's response in a reduced basis): 68 s on 16 vCPUs (AMD EPYC).", "The learned potential PET-MAD, relaxation, and quasi-harmonic phonons in supercells (20-atom unit cell): 5.9 min on 4 vCPUs (Intel Xeon).", "Our DFT code, r²SCAN single point with band energies, 7 runs (20 atoms, 36 k-points, bands at 41 k-points): 14 to 15 s each on 4 vCPUs (AMD EPYC), summing to 1.7 min.", "The learned potential PET-OMat, relaxation, and quasi-harmonic phonons in supercells (20-atom unit cell): 3.9 min on 4 vCPUs (Intel Xeon)."]}}